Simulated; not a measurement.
{"formula": "ScFeC2", "space_group": "P4/nmm", "property": "surface energy and work function", "of": {"face": "(0 0 1)", "termination": "ScC, with C at 1.35 Å beneath it as cut"}, "method": {"name": "r²SCAN on a slab", "program": "dft", "known_error": "In our r²SCAN tests on four faces of Fe and Ni, work functions were 0.25 to 1.0 eV too low, and Fe's mean surface energy matched measurement; other magnets' are untested."}, "notes": ["The slab was started in the crystal's magnetic order, and no other was tried at the face.", "The surface stress is rough: in our test on one face of a metal, it went from 0.8 to 1.9 N/m with the mesh and the thickness.", "The moments are sizes, for each element's outermost atoms, however deep those lie. Each is within a sphere whose radius is about 0.4 of its atom's shortest bond, so a change in that bond at the face changes the value by that alone.", "The cut breaks 36.1 Sc–Sc (3.27 Å) and 18.1 Sc–C (2.20 Å) bonds per nm², for the two new faces together.", "The slab is bare and stoichiometric. A learned potential (PET-OMat) chose its cut and starting positions, from which r²SCAN relaxed it. A reconstruction may have been missed, and no other thickness was tried.", "The remaining notes are on the crystal's structure and ground state.", "r²SCAN puts the magnetic metals Cr, Fe and Co too low in energy beside many of their compounds, so one that has been made can seem unstable, most of all where that element is among its competing phases.", "r²SCAN can give a metal moments that are too large, or that the real one lacks, and can choose the wrong order."], "caution": "The crystal's structure or ground state is in some doubt; see the notes after the results.", "structure": {"origin_choice": 2, "cell": {"a": 3.328, "c": 7.491}, "sites": [["Sc", "2c", 0.25, 0.25, 0.3484], ["Fe", "2a", 0.75, 0.25, 0], ["C", "2c", 0.25, 0.25, 0.6421], ["C", "2c", 0.25, 0.25, 0.8266]], "relaxed_in": "r²SCAN", "starting_structure": "a calculated one from the Materials Project", "slab": {"atoms": 16, "thickness_A": 15.0, "surface_cell": {"a": 3.33, "b": 3.33, "gamma": 90.0}}}, "values": {"surface_energy_J_per_m2": 1.7, "work_function_eV": 3.78, "tensile_surface_stress_averaged_over_directions_N_per_m": 4.0, "outer_atoms_move_out_from_slab_middle_A": {"Sc": -0.14, "C": 0.01}, "moment_within_spheres_of_topmost_atoms_μB": {"Fe": 1.98}, "their_moment_within_spheres_in_the_crystal_μB": {"Fe": 2.14}}, "ground_state": {"method": "r²SCAN", "program": "dft", "energy_above_hull_meV_per_atom": 39, "magnetic_order": "antiferromagnetic"}, "notes_on_the_results": {"notes": ["The remaining notes are on the crystal's structure and ground state.", "Learned potentials relaxed some other structures of this formula and put them higher, and DFT didn't calculate them, so one may still be lower."]}, "run_times": {"this_property": ["The learned potential PET-OMat, first guess at the structure, which DFT may not use (16 atoms): 10 s on 4 vCPUs (AMD EPYC).", "The learned potential PET-OMat, screening and relaxations of candidate slabs, 4 runs: from 43 s (at most 96 atoms, 1 face) to 5.4 min (at most 160 atoms, 4 faces) on 16 vCPUs (AMD EPYC), summing to 11 min.", "r²SCAN relaxation in a fixed cell, 3 runs (spin-polarised, cell with vacuum): from 20 s (16 atoms, 121 k-points, 5 steps) to 2.7 min (80 atoms, 24 k-points, 7 steps) on 16 vCPUs, summing to 4.8 min.", "r²SCAN single point, 6 runs (spin-polarised): from 17 s (16 atoms, 289 k-points, cell with vacuum) to 4.8 min (80 atoms, 48 k-points, cell with vacuum) on 16 vCPUs (AMD EPYC), summing to 11 min.", "Together these used 7.2 vCPU-hours.", "These runs were for 3 cuts of its faces together."]}}